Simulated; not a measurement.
{"formula": "Ti2CrPt", "space_group": "P4/mmm", "property": "magnetocrystalline anisotropy and orbital moments", "method": {"name": "r²SCAN with spin–orbit coupling, in the projected form, by second variation, summed by tetrahedra", "program": "dft", "known_error": "On 20 ferromagnetic metals in our tests, given their measured structures and orders, it had the measured easy direction for 16 and the anisotropy constant within a factor of two for 10, but another order can reverse its sign. r²SCAN has no unique form for spins that can tilt. On 60 random magnets with small cells, in the DFT code but with smearing, older PAW data and coarser k-meshes, the spin–orbit part in its multicollinear form, which we trust less, differed from the projected form's by a median of 21%, and had the other sign for 6. In the projected form, second variation came within 10% of self-consistent runs for 56 of the 58 of those that had both."}, "notes": ["With so heavy an element, second variation can be a third off a self-consistent result.", "The anisotropy is for 0 K, and includes the dipolar energy. We haven't tested the orbital moments against measurements.", "The remaining notes are on the crystal's structure and ground state.", "r²SCAN puts the magnetic metals Cr, Fe and Co too low in energy beside many of their compounds, so one that has been made can seem unstable, most of all where that element is among its competing phases.", "r²SCAN can give a metal moments that are too large, or that the real one lacks, and can choose the wrong order."], "structure": {"cell": {"a": 3.102, "c": 6.115}, "sites": [["Ti", "2g", 0, 0, 0.2355], ["Cr", "1c", 0.5, 0.5, 0], ["Pt", "1d", 0.5, 0.5, 0.5]], "relaxed_in": "r²SCAN", "starting_structure": "a calculated one from the Alexandria database"}, "values": {"anisotropy_constant_MJ_per_m3": -0.76, "anisotropy_energy_meV_per_magnetic_atom": -0.28, "easy_plane_at_right_angles_to": "c", "direction_is_clear_of_the_k_point_error": true, "spin_magnetisation_T": 0.06, "orbital_moments_μB": {"spins along c": {"Ti": 0.006, "Cr": 0.004, "Pt": -0.01}, "spins along a": {"Ti": -0.005, "Cr": 0.006, "Pt": -0.009}}}, "ground_state": {"method": "r²SCAN", "program": "dft", "energy_above_hull_meV_per_atom": 71, "magnetic_order": "ferromagnetic"}, "notes_on_the_results": {"notes": ["Spin–orbit coupling is added to the collinear state by second variation. In r²SCAN the spin moments within atomic spheres are Ti −0.37, Cr 1.24 μB. The magnetic atoms are taken to be those of Cr.", "The spins lie in the plane at right angles to c. Along c they cost 0.280 meV per magnetic atom more, so K = −0.76 MJ/m³, to within about 0.09 from the k-points and how they are summed.", "In meV per magnetic atom, the energy along a less that along c is made of −0.204 from spin–orbit coupling in second variation with smearing, −0.069 from removing the smearing and −0.008 from the dipolar fields between the atoms (without a sample's shape). Half the change in each element's spin–orbit energy is Ti −0.022, Cr −0.002, Pt −0.134. That splits what two elements cause together equally between them, and would add up to the first part if second order were exact.", "Orbital moments are means over a site's atoms, projected on orthogonalised (Löwdin) atomic orbitals, in second variation, and positive where parallel to the atom's spin.", "The anisotropy field 2|K|/M would be 29.6 T, but no field, magnetic hardness or energy product is given as a value where μ₀M is under 0.2 T.", "The dipolar part is summed over the spin density of the run without spin–orbit coupling. It leaves out each atom's field on itself, taking an atom to be all the points that lie nearest to it. With touching spheres as the atoms, it would be −0.007 meV per magnetic atom, in place of −0.008.", "In its projected form, r²SCAN sees the spin density only along the direction that is being tested, so a tilt of the spins away from that direction has no exchange field.", "The finest k-mesh has 23,328 points. The directions' energies are summed on it by tetrahedra, which have no smearing but converge more slowly with the k-mesh. The density, the spin and orbital moments and the elements' shares have a Gaussian smearing of 0.1 eV. The PAW data and the cutoff, of 627 eV, are the defaults of the DFT code."]}, "run_times": {"this_property": ["r²SCAN single point (4 atoms, 864 k-points, spin-polarised): 16 s on 4 vCPUs (Intel Xeon).", "NumPy and SciPy, dipolar sum over the spin density: 2 s on 4 vCPUs (Intel Xeon).", "r²SCAN single point with force-theorem magnetic anisotropy, continued from the converged state, 2 runs (4 atoms, 864 k-points, spin-polarised): 1.9 min (6,912-point k-mesh for the non-self-consistent bands) and 4.1 min (23,328-point k-mesh for the non-self-consistent bands) on 4 vCPUs (Intel Xeon).", "Together these used 25 vCPU-minutes."]}}